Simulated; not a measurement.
{"formula": "Ba3SrPtBi2", "space_group": "Immm", "property": "electric field gradients and quadrupole couplings", "method": {"name": "r²SCAN+rVV10", "program": "dft", "known_error": "In our tests on 74 crystals, 83 quadrupole couplings of various elements lay typically 10% from the measured ones, and within 25% four times in five, though small ones can be far off."}, "notes": ["The gradients are for atoms at rest. Vzz is the tensor's principal value of largest size. A coupling is the size of eQVzz/h, for the isotope's tabulated quadrupole moment Q (Stone, IAEA, INDC(NDS)-0833, 2021, and for Bi arXiv:2503.19488). A site's number counts its element's sites in the structure's order. The gradients are calculated with harder PAW data than usual, which can change the gradients at elements other than Bi by about a tenth.", "Spin–orbit coupling is left out, which can move the gradients at and beside Pt and Bi. In our tests it moved some heavy elements' by next to nothing, and Bi's in Bi₂Se₃ by over half.", "The remaining notes are on the crystal's structure and ground state.", "The ground state's two gaps alone don't show whether spin–orbit coupling has inverted the bands.", "Without spin–orbit coupling, the gap in r²SCAN+rVV10 of a compound of Pb, Bi or Po can be far wider than the real one, as it is in PbTe and Bi₂Te₃.", "With spin–orbit coupling a gap in r²SCAN+rVV10 is usually too narrow, unless the bands are inverted, so it needn't be nearer the real one than the gap without."], "caution": "Some of these results are doubtful; see the notes after them.", "structure": {"cell": {"a": 5.636, "b": 5.694, "c": 18.309}, "sites": [["Ba", "2a", 0, 0, 0], ["Ba", "4j", 0.5, 0, 0.3232], ["Sr", "2c", 0.5, 0.5, 0], ["Pt", "2d", 0.5, 0, 0.5], ["Bi", "4j", 0.5, 0, 0.1319]], "relaxed_in": "r²SCAN+rVV10", "starting_structure": "a calculated one from the Alexandria database"}, "values": {"sites": {"Ba1": {"Vzz_1e21_V_per_m2": 5.12, "asymmetry": 0.65, "isotope": "137Ba", "quadrupole_coupling_size_MHz": 29.2, "highest_NQR_line_MHz": 15.6}, "Ba2": {"Vzz_1e21_V_per_m2": -7.2, "asymmetry": 0.02, "isotope": "137Ba", "quadrupole_coupling_size_MHz": 41.1, "highest_NQR_line_MHz": 20.5}, "Sr": {"Vzz_1e21_V_per_m2": -2.8, "asymmetry": 0.3, "isotope": "87Sr", "quadrupole_coupling_size_MHz": 20.7, "highest_NQR_line_MHz": 3.42}, "Pt": {"Vzz_1e21_V_per_m2": null}, "Bi": {"Vzz_1e21_V_per_m2": -22.3, "asymmetry": 0.83, "Vzz_axis": "along c (towards a neighbouring Ba)", "isotope": "209Bi", "quadrupole_coupling_size_MHz": 228, "highest_NQR_line_MHz": 35.8}}}, "ground_state": {"method": "r²SCAN+rVV10", "program": "dft", "energy_above_hull_meV_per_atom": 103, "magnetic_order": "none"}, "notes_on_the_results": {"notes": ["In 10²¹ V/m², Vzz comes out as +7.48 (asymmetry 0.57) at Pt. That isn't given as a value, since it's what is left of large parts that cancel, on which our codes have disagreed.", "By Löwdin's projections, Bi's p orbital along the axis of Vzz holds 1.35 electrons, and the two across it 1.32 each on average. These counts move charge from anions to cations, so they compare only between sites with like neighbours, and to about 0.03 electron. In our tests an imbalance of under 0.2 electron followed the gradient poorly.", "Where the asymmetry is near 1, Vzz's sign and axis say little."]}, "run_times": {"this_property": ["r²SCAN+rVV10 single point with electric field gradients (7 atoms, 147 k-points, 800 eV cutoff): 76 s on 4 vCPUs (Intel Xeon).", "r²SCAN+rVV10 single point (7 atoms, 147 k-points): 37 s on 4 vCPUs (Intel Xeon).", "Together these used 7.5 vCPU-minutes."]}}